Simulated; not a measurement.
{"formula": "Ba3Rh2O9", "space_group": "R-3c", "property": "electronic permittivity and Born charges", "method": {"name": "HSE06 perturbation theory, with the ions held, on the structure from r²SCAN, in its magnetic order", "program": "dft", "known_error": "In our tests of HSE06 on 15 magnetic insulators, beside four in which it gave no value or didn't finish, the electronic permittivity was typically 6% from the measured one, and no crystal's mean error was much over 10%, except in two compounds of Eu, whose values were 20 and 51% too high, but no tested crystal had a moment on a 4d or 5d metal."}, "notes": ["The indices and the reflectance, at normal incidence, hold well below the gap and above the vibrations, and the polarisability is by Clausius and Mossotti's relation. A single permittivity is a mean over directions, and the single index and the reflectance follow from the mean electronic permittivity. The principal indices are listed lowest first, and the birefringence is their spread.", "Tensors have x along a and y in the plane of a and b, and a Born tensor is that of the atom at its site's listed position, with a row for each direction of the field. An element's sites are numbered in the structure's order.", "The structure's stability wasn't tested in HSE06.", "The remaining notes are on the crystal's structure and ground state.", "r²SCAN can choose the wrong magnetic order, or give one to a crystal that really has none."], "caution": "Some of these results are doubtful; see the notes after them.", "structure": {"cell": {"a": 10.002, "c": 13.884}, "sites": [["Ba", "18e", 0.3337, 0, 0.25], ["Rh", "12c", 0, 0, 0.1494], ["O", "18e", 0.851, 0, 0.25], ["O", "36f", 0.0007, 0.1625, 0.4132]], "relaxed_in": "r²SCAN", "starting_structure": "a calculated one from the Alexandria database"}, "values": {"electronic_permittivity": 5.58, "refractive_index": 2.36, "principal_refractive_indices": [2.293, 2.293, 2.496], "birefringence": 0.203, "reflectance_below_the_gap": 0.164, "electronic_polarisability_Å3_per_formula_unit": 28.9, "electronic_permittivity_tensor": [[5.26, 0, 0], [0, 5.26, 0], [0, 0, 6.23]], "born_charges_e": [{"site": "Ba", "mean": 3.14, "tensor": [[3.32, 0, 0], [0, 3.46, 0.22], [0, -0.41, 2.65]]}, {"site": "Rh", "mean": 3.94, "tensor": [[3.75, 0.1, 0], [-0.1, 3.75, 0], [0, 0, 4.34]]}, {"site": "O1", "mean": -2.01, "tensor": [[-2.21, 0, 0], [0, -1.19, 0.03], [0, 0.04, -2.64]]}, {"site": "O2", "mean": -1.88, "tensor": [[-1.62, 0.98, 0.34], [0.86, -2.57, -0.51], [0.51, -0.86, -1.45]]}]}, "ground_state": {"method": "r²SCAN", "program": "dft", "energy_above_hull_meV_per_atom": 0, "magnetic_order": "antiferromagnetic"}, "notes_on_the_results": {"notes": ["Where the gap without exact exchange is narrow or closed, as it is here, HSE06's electronic permittivity can be far off.", "The remaining notes are on the crystal's structure and ground state.", "Without a U, the gap in r²SCAN of a compound with moments on an open d shell can be several times too narrow.", "The ground state leaves out spin–orbit coupling, which is strong on Rh, and can change or remove the moments, and with them the order and any gap."]}, "run_times": {"this_property": ["HSE06 single point (28 atoms, 3×3×3 k-mesh, spin-polarised): 2.4 min on 16 vCPUs (Intel Xeon).", "HSE06 DFPT permittivity and Born charges with their ground state (28 atoms, 3×3×3 k-mesh, further k-points of its own for the field's response, spin-polarised): 12 min on 32 vCPUs (Intel Xeon).", "Together these used 7.0 vCPU-hours."]}}